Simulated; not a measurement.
{"series": "A molecule breaks one of a surface atom's bonds (the etchant: H₂O; the surface: amorphous SiO₂ with 4.1 OH per nm²; the site: 2; the bond: to *O (a back bond); the atom's end groups: (OH)₃; the atom's bonds to the solid: 1; the earlier steps: 1 × H₂O)", "what_changes": "the proton's relay", "about": "These values are gathered from the members' own records, and the series may have further members that aren't given here. A pair of members is compared in the methods that have both. The methods disagree on it if two put it in opposite orders, each by more than any stated margin, and it's otherwise too close to tell if one is within that margin. Signs are counted likewise. A percentage is null where the mean size is within the margin. Agreement between methods doesn't show that they're right.", "quantities": [{"quantity": "the barrier from the lowest earlier minimum on the surface to the saddle, in eV", "methods_and_checks": ["Plane-wave PAW DFT on slabs in the DFT code, with no zero-point terms. A learned potential proposed the structures, r²SCAN+rVV10 converged them, and any other method is a single point on those. Where 17 saddles from the same search were set against experiments, mostly for small molecules on silicon and metals, r²SCAN+rVV10's energy from the gas was off by 0.38 eV on average (70% of their mean size), and too low in 16. Against seven measured activation energies of eliminations from silanes, halodisilanes and germanes in the gas, r²SCAN+rVV10 with zero-point terms was off by 0.18 eV on average (8%), and missed our mark on the changes between like reactions (0.28 eV off, or about 100% of their mean size). On those molecules ωB97M-V (7%) and CCSD(T) (5%) met our marks. The highest step of one atom's removal didn't predict the measured activation energies of eight whole etches of Si and SiO₂, and missed our mark. Three of those, all by halogens or their atoms, had a stage for which no path to a stable product was found, and the other five were off by 0.8 eV on average (about 80%). RPBE has no dispersion term, so can put a state that dispersion binds, as it does a large adsorbed molecule, far too high. The methods' agreement is therefore also counted without it. A value “on a cluster” is a hybrid's on the slab, corrected to the named method on a cluster that is cut from it, and so isn't independent of that hybrid's."], "members": [{"member": "H₂O", "note": "Its own record lists a doubt.", "r²SCAN+rVV10": 1.74, "CCSD(T) on a cluster": 1.92, "HSE06-D3(BJ)": 1.91, "rev-vdW-DF2": 1.76, "RPBE": 2.13, "ωB97M-V": 1.82}, {"member": "a group of the surface", "note": "Its own record lists a doubt.", "r²SCAN+rVV10": 1.38, "CCSD(T) on a cluster": 1.55, "HSE06-D3(BJ)": 1.45, "rev-vdW-DF2": 1.31, "RPBE": 1.42, "ωB97M-V": 1.47}, {"member": "none", "note": "Its own record lists a doubt.", "r²SCAN+rVV10": 1.62, "CCSD(T) on a cluster": 1.74, "HSE06-D3(BJ)": 1.71, "rev-vdW-DF2": 1.59, "RPBE": 1.69, "ωB97M-V": 1.66}], "agreement": {"margin": 0.03, "all methods but CCSD(T) on a cluster and RPBE": {"on_each_member's_sign": {"agree": 3, "disagree": 0}, "on_each_pair's_order": {"agree": 3, "disagree": 0}}, "all methods": {"on_each_member's_sign": {"agree": 3, "disagree": 0}, "on_each_pair's_order": {"agree": 3, "disagree": 0}}, "HSE06-D3(BJ) against r²SCAN+rVV10": {"on_each_member's_sign": {"agree": 3, "disagree": 0}, "on_each_pair's_order": {"agree": 3, "disagree": 0}, "mean_difference": 0.11, "mean_absolute_difference_as_percent_of_the_mean_size": 7.0, "mean_absolute_difference_in_changes_between_members_as_percent_of_their_mean_size": 27.8}, "rev-vdW-DF2 against r²SCAN+rVV10": {"on_each_member's_sign": {"agree": 3, "disagree": 0}, "on_each_pair's_order": {"agree": 3, "disagree": 0}, "mean_difference": -0.0267, "mean_absolute_difference_as_percent_of_the_mean_size": 2.5, "mean_absolute_difference_in_changes_between_members_as_percent_of_their_mean_size": 25.0}, "ωB97M-V against r²SCAN+rVV10": {"on_each_member's_sign": {"agree": 3, "disagree": 0}, "on_each_pair's_order": {"agree": 3, "disagree": 0}, "mean_difference": 0.07, "mean_absolute_difference_as_percent_of_the_mean_size": 4.4, "mean_absolute_difference_in_changes_between_members_as_percent_of_their_mean_size": 13.9}, "CCSD(T) on a cluster against r²SCAN+rVV10": {"on_each_member's_sign": {"agree": 3, "disagree": 0}, "on_each_pair's_order": {"agree": 3, "disagree": 0}, "mean_difference": 0.157, "mean_absolute_difference_as_percent_of_the_mean_size": 9.9, "mean_absolute_difference_in_changes_between_members_as_percent_of_their_mean_size": 16.7}, "RPBE against r²SCAN+rVV10": {"on_each_member's_sign": {"agree": 3, "disagree": 0}, "on_each_pair's_order": {"agree": 3, "disagree": 0}, "mean_difference": 0.167, "mean_absolute_difference_as_percent_of_the_mean_size": 10.5, "mean_absolute_difference_in_changes_between_members_as_percent_of_their_mean_size": 97.2}}}, {"quantity": "the largest rise on the whole way from the reactants to the products, any desorption included, in eV", "methods_and_checks": ["Plane-wave PAW DFT on slabs in the DFT code, with no zero-point terms. A learned potential proposed the structures, r²SCAN+rVV10 converged them, and any other method is a single point on those. Where 17 saddles from the same search were set against experiments, mostly for small molecules on silicon and metals, r²SCAN+rVV10's energy from the gas was off by 0.38 eV on average (70% of their mean size), and too low in 16. Against seven measured activation energies of eliminations from silanes, halodisilanes and germanes in the gas, r²SCAN+rVV10 with zero-point terms was off by 0.18 eV on average (8%), and missed our mark on the changes between like reactions (0.28 eV off, or about 100% of their mean size). On those molecules ωB97M-V (7%) and CCSD(T) (5%) met our marks. The highest step of one atom's removal didn't predict the measured activation energies of eight whole etches of Si and SiO₂, and missed our mark. Three of those, all by halogens or their atoms, had a stage for which no path to a stable product was found, and the other five were off by 0.8 eV on average (about 80%). RPBE has no dispersion term, so can put a state that dispersion binds, as it does a large adsorbed molecule, far too high. The methods' agreement is therefore also counted without it. A value “on a cluster” is a hybrid's on the slab, corrected to the named method on a cluster that is cut from it, and so isn't independent of that hybrid's."], "members": [{"member": "H₂O", "note": "Its own record lists a doubt. It includes the relay's own desorption.", "r²SCAN+rVV10": 2.2, "CCSD(T) on a cluster": 2.03, "HSE06-D3(BJ)": 2.15, "rev-vdW-DF2": 1.96, "RPBE": 2.13, "ωB97M-V": 2.03}, {"member": "a group of the surface", "note": "Its own record lists a doubt.", "r²SCAN+rVV10": 1.63, "CCSD(T) on a cluster": 1.55, "HSE06-D3(BJ)": 1.59, "rev-vdW-DF2": 1.45, "RPBE": 1.42, "ωB97M-V": 1.49}, {"member": "none", "note": "Its own record lists a doubt.", "r²SCAN+rVV10": 1.67, "CCSD(T) on a cluster": 1.74, "HSE06-D3(BJ)": 1.71, "rev-vdW-DF2": 1.59, "RPBE": 1.69, "ωB97M-V": 1.66}], "agreement": {"margin": 0.03, "all methods but CCSD(T) on a cluster and RPBE": {"on_each_member's_sign": {"agree": 3, "disagree": 0}, "on_each_pair's_order": {"agree": 3, "disagree": 0}}, "all methods": {"on_each_member's_sign": {"agree": 3, "disagree": 0}, "on_each_pair's_order": {"agree": 3, "disagree": 0}}, "HSE06-D3(BJ) against r²SCAN+rVV10": {"on_each_member's_sign": {"agree": 3, "disagree": 0}, "on_each_pair's_order": {"agree": 3, "disagree": 0}, "mean_difference": -0.0167, "mean_absolute_difference_as_percent_of_the_mean_size": 2.4, "mean_absolute_difference_in_changes_between_members_as_percent_of_their_mean_size": 15.8}, "rev-vdW-DF2 against r²SCAN+rVV10": {"on_each_member's_sign": {"agree": 3, "disagree": 0}, "on_each_pair's_order": {"agree": 3, "disagree": 0}, "mean_difference": -0.167, "mean_absolute_difference_as_percent_of_the_mean_size": 9.1, "mean_absolute_difference_in_changes_between_members_as_percent_of_their_mean_size": 28.1}, "ωB97M-V against r²SCAN+rVV10": {"on_each_member's_sign": {"agree": 3, "disagree": 0}, "on_each_pair's_order": {"agree": 3, "disagree": 0}, "mean_difference": -0.107, "mean_absolute_difference_as_percent_of_the_mean_size": 5.8, "mean_absolute_difference_in_changes_between_members_as_percent_of_their_mean_size": 28.1}, "CCSD(T) on a cluster against r²SCAN+rVV10": {"on_each_member's_sign": {"agree": 3, "disagree": 0}, "on_each_pair's_order": {"agree": 3, "disagree": 0}, "mean_difference": -0.06, "mean_absolute_difference_as_percent_of_the_mean_size": 5.8, "mean_absolute_difference_in_changes_between_members_as_percent_of_their_mean_size": 42.1}, "RPBE against r²SCAN+rVV10": {"on_each_member's_sign": {"agree": 3, "disagree": 0}, "on_each_pair's_order": {"agree": 3, "disagree": 0}, "mean_difference": -0.0867, "mean_absolute_difference_as_percent_of_the_mean_size": 5.5, "mean_absolute_difference_in_changes_between_members_as_percent_of_their_mean_size": 40.4}}}, {"quantity": "the saddle's energy from the gas, in eV", "methods_and_checks": ["Plane-wave PAW DFT on slabs in the DFT code, with no zero-point terms. A learned potential proposed the structures, r²SCAN+rVV10 converged them, and any other method is a single point on those. Where 17 saddles from the same search were set against experiments, mostly for small molecules on silicon and metals, r²SCAN+rVV10's energy from the gas was off by 0.38 eV on average (70% of their mean size), and too low in 16. Against seven measured activation energies of eliminations from silanes, halodisilanes and germanes in the gas, r²SCAN+rVV10 with zero-point terms was off by 0.18 eV on average (8%), and missed our mark on the changes between like reactions (0.28 eV off, or about 100% of their mean size). On those molecules ωB97M-V (7%) and CCSD(T) (5%) met our marks. The highest step of one atom's removal didn't predict the measured activation energies of eight whole etches of Si and SiO₂, and missed our mark. Three of those, all by halogens or their atoms, had a stage for which no path to a stable product was found, and the other five were off by 0.8 eV on average (about 80%). RPBE has no dispersion term, so can put a state that dispersion binds, as it does a large adsorbed molecule, far too high. The methods' agreement is therefore also counted without it. A value “on a cluster” is a hybrid's on the slab, corrected to the named method on a cluster that is cut from it, and so isn't independent of that hybrid's."], "members": [{"member": "H₂O", "note": "Its own record lists a doubt.", "r²SCAN+rVV10": 0.35, "CCSD(T) on a cluster": 0.68, "HSE06-D3(BJ)": 0.6, "rev-vdW-DF2": 0.49, "RPBE": 1.76, "ωB97M-V": 0.56}, {"member": "a group of the surface", "note": "Its own record lists a doubt.", "r²SCAN+rVV10": 0.6, "CCSD(T) on a cluster": 0.85, "HSE06-D3(BJ)": 0.71, "rev-vdW-DF2": 0.57, "RPBE": 1.06, "ωB97M-V": 0.76}, {"member": "none", "note": "Its own record lists a doubt.", "r²SCAN+rVV10": 0.83, "CCSD(T) on a cluster": 1.05, "HSE06-D3(BJ)": 0.97, "rev-vdW-DF2": 0.85, "RPBE": 1.34, "ωB97M-V": 0.96}], "agreement": {"margin": 0.03, "all methods but CCSD(T) on a cluster and RPBE": {"on_each_member's_sign": {"agree": 3, "disagree": 0}, "on_each_pair's_order": {"agree": 3, "disagree": 0}}, "all methods": {"on_each_member's_sign": {"agree": 3, "disagree": 0}, "on_each_pair's_order": {"agree": 1, "disagree": 2}}, "HSE06-D3(BJ) against r²SCAN+rVV10": {"on_each_member's_sign": {"agree": 3, "disagree": 0}, "on_each_pair's_order": {"agree": 3, "disagree": 0}, "mean_difference": 0.167, "mean_absolute_difference_as_percent_of_the_mean_size": 28.1, "mean_absolute_difference_in_changes_between_members_as_percent_of_their_mean_size": 29.2}, "rev-vdW-DF2 against r²SCAN+rVV10": {"on_each_member's_sign": {"agree": 3, "disagree": 0}, "on_each_pair's_order": {"agree": 3, "disagree": 0}, "mean_difference": 0.0433, "mean_absolute_difference_as_percent_of_the_mean_size": 10.7, "mean_absolute_difference_in_changes_between_members_as_percent_of_their_mean_size": 35.4}, "ωB97M-V against r²SCAN+rVV10": {"on_each_member's_sign": {"agree": 3, "disagree": 0}, "on_each_pair's_order": {"agree": 3, "disagree": 0}, "mean_difference": 0.167, "mean_absolute_difference_as_percent_of_the_mean_size": 28.1, "mean_absolute_difference_in_changes_between_members_as_percent_of_their_mean_size": 16.7}, "CCSD(T) on a cluster against r²SCAN+rVV10": {"on_each_member's_sign": {"agree": 3, "disagree": 0}, "on_each_pair's_order": {"agree": 3, "disagree": 0}, "mean_difference": 0.267, "mean_absolute_difference_as_percent_of_the_mean_size": 44.9, "mean_absolute_difference_in_changes_between_members_as_percent_of_their_mean_size": 22.9}, "RPBE against r²SCAN+rVV10": {"on_each_member's_sign": {"agree": 3, "disagree": 0}, "on_each_pair's_order": {"agree": 1, "disagree": 2}, "mean_difference": 0.793, "mean_absolute_difference_as_percent_of_the_mean_size": 133.7, "mean_absolute_difference_in_changes_between_members_as_percent_of_their_mean_size": 197.9}}}, {"quantity": "the adsorption energy, in eV", "methods_and_checks": ["Plane-wave PAW DFT on slabs in the DFT code, with no zero-point terms. A learned potential proposed the structures, r²SCAN+rVV10 converged them, and any other method is a single point on those. Where 17 saddles from the same search were set against experiments, mostly for small molecules on silicon and metals, r²SCAN+rVV10's energy from the gas was off by 0.38 eV on average (70% of their mean size), and too low in 16. Against seven measured activation energies of eliminations from silanes, halodisilanes and germanes in the gas, r²SCAN+rVV10 with zero-point terms was off by 0.18 eV on average (8%), and missed our mark on the changes between like reactions (0.28 eV off, or about 100% of their mean size). On those molecules ωB97M-V (7%) and CCSD(T) (5%) met our marks. The highest step of one atom's removal didn't predict the measured activation energies of eight whole etches of Si and SiO₂, and missed our mark. Three of those, all by halogens or their atoms, had a stage for which no path to a stable product was found, and the other five were off by 0.8 eV on average (about 80%). RPBE has no dispersion term, so can put a state that dispersion binds, as it does a large adsorbed molecule, far too high. The methods' agreement is therefore also counted without it. A value “on a cluster” is a hybrid's on the slab, corrected to the named method on a cluster that is cut from it, and so isn't independent of that hybrid's."], "members": [{"member": "H₂O", "note": "Its own record lists a doubt.", "r²SCAN+rVV10": -1.38, "CCSD(T) on a cluster": -1.24, "HSE06-D3(BJ)": -1.31, "rev-vdW-DF2": -1.28, "RPBE": -0.38, "ωB97M-V": -1.26}, {"member": "a group of the surface", "note": "Its own record lists a doubt.", "r²SCAN+rVV10": -0.79, "CCSD(T) on a cluster": -0.7, "HSE06-D3(BJ)": -0.74, "rev-vdW-DF2": -0.74, "RPBE": -0.36, "ωB97M-V": -0.7}, {"member": "none", "note": "Its own record lists a doubt.", "r²SCAN+rVV10": -0.79, "CCSD(T) on a cluster": -0.69, "HSE06-D3(BJ)": -0.74, "rev-vdW-DF2": -0.74, "RPBE": -0.35, "ωB97M-V": -0.7}], "agreement": {"margin": 0.03, "all methods but CCSD(T) on a cluster and RPBE": {"on_each_member's_sign": {"agree": 3, "disagree": 0}, "on_each_pair's_order": {"agree": 2, "disagree": 0, "too_close_to_tell": 1}}, "all methods": {"on_each_member's_sign": {"agree": 3, "disagree": 0}, "on_each_pair's_order": {"agree": 0, "disagree": 0, "too_close_to_tell": 3}}, "HSE06-D3(BJ) against r²SCAN+rVV10": {"on_each_member's_sign": {"agree": 3, "disagree": 0}, "on_each_pair's_order": {"agree": 2, "disagree": 0, "too_close_to_tell": 1}, "mean_difference": 0.0567, "mean_absolute_difference_as_percent_of_the_mean_size": 5.7, "mean_absolute_difference_in_changes_between_members_as_percent_of_their_mean_size": 3.4}, "rev-vdW-DF2 against r²SCAN+rVV10": {"on_each_member's_sign": {"agree": 3, "disagree": 0}, "on_each_pair's_order": {"agree": 2, "disagree": 0, "too_close_to_tell": 1}, "mean_difference": 0.0667, "mean_absolute_difference_as_percent_of_the_mean_size": 6.8, "mean_absolute_difference_in_changes_between_members_as_percent_of_their_mean_size": 8.5}, "ωB97M-V against r²SCAN+rVV10": {"on_each_member's_sign": {"agree": 3, "disagree": 0}, "on_each_pair's_order": {"agree": 2, "disagree": 0, "too_close_to_tell": 1}, "mean_difference": 0.1, "mean_absolute_difference_as_percent_of_the_mean_size": 10.1, "mean_absolute_difference_in_changes_between_members_as_percent_of_their_mean_size": 5.1}, "CCSD(T) on a cluster against r²SCAN+rVV10": {"on_each_member's_sign": {"agree": 3, "disagree": 0}, "on_each_pair's_order": {"agree": 2, "disagree": 0, "too_close_to_tell": 1}, "mean_difference": 0.11, "mean_absolute_difference_as_percent_of_the_mean_size": 11.1, "mean_absolute_difference_in_changes_between_members_as_percent_of_their_mean_size": 8.5}, "RPBE against r²SCAN+rVV10": {"on_each_member's_sign": {"agree": 3, "disagree": 0}, "on_each_pair's_order": {"agree": 0, "disagree": 0, "too_close_to_tell": 3}, "mean_difference": 0.623, "mean_absolute_difference_as_percent_of_the_mean_size": 63.2, "mean_absolute_difference_in_changes_between_members_as_percent_of_their_mean_size": 96.6}}}, {"quantity": "the reaction energy, in eV", "methods_and_checks": ["Plane-wave PAW DFT on slabs in the DFT code, with no zero-point terms. A learned potential proposed the structures, r²SCAN+rVV10 converged them, and any other method is a single point on those. Where 17 saddles from the same search were set against experiments, mostly for small molecules on silicon and metals, r²SCAN+rVV10's energy from the gas was off by 0.38 eV on average (70% of their mean size), and too low in 16. Against seven measured activation energies of eliminations from silanes, halodisilanes and germanes in the gas, r²SCAN+rVV10 with zero-point terms was off by 0.18 eV on average (8%), and missed our mark on the changes between like reactions (0.28 eV off, or about 100% of their mean size). On those molecules ωB97M-V (7%) and CCSD(T) (5%) met our marks. The highest step of one atom's removal didn't predict the measured activation energies of eight whole etches of Si and SiO₂, and missed our mark. Three of those, all by halogens or their atoms, had a stage for which no path to a stable product was found, and the other five were off by 0.8 eV on average (about 80%). RPBE has no dispersion term, so can put a state that dispersion binds, as it does a large adsorbed molecule, far too high. The methods' agreement is therefore also counted without it. A value “on a cluster” is a hybrid's on the slab, corrected to the named method on a cluster that is cut from it, and so isn't independent of that hybrid's. A relay comes back unchanged, so it can't change this energy. Any differences here only show which forms of the surface and the product each case's search found."], "members": [{"member": "H₂O", "note": "Its own record lists a doubt. It's to the lowest product found. The path's own is +0.82 eV in r²SCAN+rVV10.", "r²SCAN+rVV10": 0.75, "CCSD(T) on a cluster": 0.72, "HSE06-D3(BJ)": 0.77, "rev-vdW-DF2": 0.61, "RPBE": -0.26, "ωB97M-V": 0.71}, {"member": "a group of the surface", "note": "Its own record lists a doubt. It's to the lowest product found. The path's own is +0.84 eV in r²SCAN+rVV10.", "r²SCAN+rVV10": 0.75, "CCSD(T) on a cluster": 0.72, "HSE06-D3(BJ)": 0.77, "rev-vdW-DF2": 0.61, "RPBE": -0.26, "ωB97M-V": 0.71}, {"member": "none", "note": "Its own record lists a doubt. It's to the lowest product found. The path's own is +0.89 eV in r²SCAN+rVV10.", "r²SCAN+rVV10": 0.75, "CCSD(T) on a cluster": 0.72, "HSE06-D3(BJ)": 0.77, "rev-vdW-DF2": 0.61, "RPBE": -0.26, "ωB97M-V": 0.71}], "agreement": {"margin": 0.03, "all methods but CCSD(T) on a cluster and RPBE": {"on_each_member's_sign": {"agree": 3, "disagree": 0}, "on_each_pair's_order": {"agree": 0, "disagree": 0, "too_close_to_tell": 3}}, "all methods": {"on_each_member's_sign": {"agree": 0, "disagree": 3}, "on_each_pair's_order": {"agree": 0, "disagree": 0, "too_close_to_tell": 3}}, "HSE06-D3(BJ) against r²SCAN+rVV10": {"on_each_member's_sign": {"agree": 3, "disagree": 0}, "on_each_pair's_order": {"agree": 0, "disagree": 0, "too_close_to_tell": 3}, "mean_difference": 0.02, "mean_absolute_difference_as_percent_of_the_mean_size": 2.7, "mean_absolute_difference_in_changes_between_members_as_percent_of_their_mean_size": null}, "rev-vdW-DF2 against r²SCAN+rVV10": {"on_each_member's_sign": {"agree": 3, "disagree": 0}, "on_each_pair's_order": {"agree": 0, "disagree": 0, "too_close_to_tell": 3}, "mean_difference": -0.14, "mean_absolute_difference_as_percent_of_the_mean_size": 18.7, "mean_absolute_difference_in_changes_between_members_as_percent_of_their_mean_size": null}, "ωB97M-V against r²SCAN+rVV10": {"on_each_member's_sign": {"agree": 3, "disagree": 0}, "on_each_pair's_order": {"agree": 0, "disagree": 0, "too_close_to_tell": 3}, "mean_difference": -0.04, "mean_absolute_difference_as_percent_of_the_mean_size": 5.3, "mean_absolute_difference_in_changes_between_members_as_percent_of_their_mean_size": null}, "CCSD(T) on a cluster against r²SCAN+rVV10": {"on_each_member's_sign": {"agree": 3, "disagree": 0}, "on_each_pair's_order": {"agree": 0, "disagree": 0, "too_close_to_tell": 3}, "mean_difference": -0.03, "mean_absolute_difference_as_percent_of_the_mean_size": 4.0, "mean_absolute_difference_in_changes_between_members_as_percent_of_their_mean_size": null}, "RPBE against r²SCAN+rVV10": {"on_each_member's_sign": {"agree": 0, "disagree": 3}, "on_each_pair's_order": {"agree": 0, "disagree": 0, "too_close_to_tell": 3}, "mean_difference": -1.01, "mean_absolute_difference_as_percent_of_the_mean_size": 134.7, "mean_absolute_difference_in_changes_between_members_as_percent_of_their_mean_size": null}}}]}